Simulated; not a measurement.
{"material": "amorphous In₅₃Ga₂₇Zn₂₀ oxide", "family": "amorphous oxide semiconductors", "design": {"base": "In", "second": "Zn", "second_percent": 20, "third": "Ga", "third_percent": 27, "fourth": null, "fourth_percent": 0}, "nominal_atomic_percent": {"Ga": 11.25, "In": 22.08, "O": 58.33, "Zn": 8.33}, "method": "One cell of this glass, which learned potentials quenched from the melt and DFT then relaxed. One cell's values scatter about the glass's. Springs kept the hot anions from pairing. So fast a quench leaves more disorder than a real glass has, and the composition may really crystallise or unmix. VASP then calculated the cells in r²SCAN+rVV10 at one k-point, without spin. A cell counts as relaxed if no force is over 0.15 eV/Å. A learned potential proposes how the ions follow a strain or a field, and directions in which it slides are pinned. That can leave one cell's modulus a fifth too high. The moduli are Voigt's averages, an upper bound. Neighbours are counted within 1.32 times the cation's usual distance to its three nearest anions, and their means are over the cations. The mean bond length averages each kind of bond's median. The formation energy is from the elements' crystals and molecules, whose runs had their own cutoff and k-meshes, with no correction. The electrons' responses are plain r²SCAN's. The spectrum is of independent electrons on a finer mesh, with the empty bands raised by HSE06's shift. Tauc's line is fitted where α is 30,000 to 200,000 per cm, and no gap is given where it ends well below the cells' lowest transitions. The index is at 633 nm, from ε∞ in a finite field, with that spectrum's dispersion.", "check_against_measurements": {"summary": "Against measurements on dense films and bulk glasses of oxides and oxynitrides, this method's mean error, and its root-mean-square error in a change, were: density 1% low and 5% (45 cases); Young's modulus 18% low and 21% (29 cases); index 1% high and 3% (34 cases); dielectric constant κ 3% low and 37% (76 cases); Tauc gap 13% low and 23% (31 cases, and 1 with no value). Over amorphous materials of all sorts, they were 1% high and 2% for 50 bond lengths, and 1% high and 13% for 53 coordination numbers. No formation energy or thermal conductivity was compared.", "properties": {"density": {"bar": "met", "least_change_taken_as_resolved": "12%"}, "Young's modulus": {"bar": "missed, with an error in a change of 21% (23% among films), against a bar of 11% and 64% for predicting no change", "least_change_taken_as_resolved": "26%"}, "refractive index": {"bar": "missed, with an error in a change of 4.1% among films, against a bar of 3.5% and 19% for predicting no change", "least_change_taken_as_resolved": "7%"}, "dielectric constant κ": {"bar": "missed, with an error in a change of 37% (45% among films), against a bar of 15% and 90% for predicting no change", "least_change_taken_as_resolved": "57%"}, "mean bond length": {"bar": "missed, with an error in a change of 2.7% among films, against a bar of 2% and 22% for predicting no change", "least_change_taken_as_resolved": "4%"}, "mean coordination number": {"bar": "missed, with an error in a change of 13% (15% among films), against a bar of 10% and 69% for predicting no change", "least_change_taken_as_resolved": "17%"}}}, "atoms_in_the_cell": {"Ga": 11, "In": 23, "O": 59, "Zn": 8}, "density_g_per_cm3": 6.299, "youngs_modulus_gpa": 118.759, "mean_coordination": 5.095, "mean_bond_length_angstrom": 2.066, "formation_energy_ev_per_atom": -1.808, "bulk_modulus_gpa": 118.918, "shear_modulus_gpa": 44.527, "failures": [], "structure_from_the_learned_potential": {"cubic_cell_side_angstrom": 10.896, "positions_angstrom": {"Ga": [[4.798, 4.695, 9.053], [7.854, 6.991, 4.881], [2.954, 2.155, 3.312], [4.793, 10.528, 2.426], [4.654, 6.664, 4.939], [1.082, 3.922, 4.548], [4.557, 2.333, 0.393], [1.456, 1.163, 0.653], [1.135, 8.949, 7.564], [3.199, 7.746, 2.179], [9.11, 4.414, 3.535]], "In": [[3.678, 10.541, 10.129], [4.221, 8.241, 7.877], [1.56, 6.804, 4.594], [6.18, 7.99, 0.541], [6.39, 9.477, 5.574], [10.002, 4.921, 9.892], [9.382, 7.384, 1.923], [9.218, 1.724, 0.52], [3.324, 4.027, 6.422], [7.21, 4.669, 0.355], [10.255, 1.654, 3.436], [7.439, 6.761, 8.186], [2.916, 9.731, 4.905], [6.713, 4.01, 6.041], [6.885, 10.035, 8.941], [6.461, 2.092, 3.266], [2.335, 6.08, 9.859], [9.995, 8.196, 9.693], [4.937, 1.189, 6.993], [4.237, 5.003, 1.834], [8.278, 10.119, 3.093], [7.087, 2.353, 9.056], [1.55, 2.845, 8.945]], "O": [[2.991, 1.994, 6.905], [8.691, 3.366, 10.191], [1.21, 1.939, 4.384], [1.135, 7.323, 8.672], [6.008, 6.049, 1.346], [7.067, 10.879, 6.999], [10.172, 9.07, 3.139], [3.651, 6.319, 3.422], [4.666, 8.772, 1.93], [5.158, 9.037, 9.903], [0.076, 4.322, 8.129], [2.116, 10.316, 0.708], [5.481, 3.309, 7.86], [2.0, 8.538, 3.33], [8.373, 0.646, 9.647], [7.366, 3.906, 3.867], [9.253, 0.401, 4.756], [2.92, 4.371, 8.464], [6.075, 2.062, 5.365], [0.321, 7.72, 6.076], [1.51, 5.14, 5.943], [10.099, 3.572, 4.916], [1.162, 10.119, 5.945], [8.353, 8.766, 5.101], [3.456, 0.359, 3.512], [6.246, 10.689, 3.615], [6.623, 5.231, 9.298], [6.126, 7.595, 4.487], [4.874, 0.527, 0.869], [0.209, 1.706, 10.235], [2.739, 9.598, 8.361], [9.913, 3.393, 2.166], [10.498, 9.664, 8.349], [7.813, 5.818, 6.291], [7.805, 8.311, 9.77], [4.494, 10.172, 6.16], [6.399, 2.729, 0.168], [9.475, 6.501, 8.564], [6.242, 8.267, 7.387], [1.015, 4.625, 10.663], [5.435, 0.746, 8.992], [8.947, 5.806, 0.61], [0.8, 5.287, 3.265], [10.851, 8.068, 0.624], [10.741, 0.593, 1.684], [2.915, 6.498, 0.925], [4.653, 2.865, 2.353], [8.156, 1.238, 2.297], [4.202, 6.506, 8.995], [1.958, 2.575, 1.796], [2.948, 1.691, 10.252], [8.971, 6.243, 3.629], [4.961, 5.223, 5.989], [3.341, 7.714, 5.797], [0.191, 1.741, 7.514], [8.135, 2.793, 7.167], [3.011, 3.687, 4.333], [4.19, 4.152, 10.796], [7.742, 8.673, 1.713]], "Zn": [[0.643, 9.546, 1.771], [8.065, 1.235, 5.992], [0.831, 4.233, 1.626], [9.982, 3.267, 6.894], [0.231, 6.116, 7.305], [1.398, 1.132, 6.184], [10.29, 9.287, 5.136], [10.172, 0.606, 8.771]]}}, "structure_relaxed_by_dft": {"cubic_cell_side_angstrom": 10.872, "positions_angstrom": {"Ga": [[4.789, 4.693, 9.041], [7.827, 6.983, 4.863], [2.959, 2.148, 3.302], [4.796, 10.485, 2.417], [4.633, 6.654, 4.928], [1.084, 3.918, 4.512], [4.57, 2.315, 0.382], [1.461, 1.165, 0.656], [1.128, 8.935, 7.541], [3.185, 7.723, 2.157], [9.076, 4.404, 3.503]], "In": [[3.678, 10.518, 10.108], [4.208, 8.235, 7.863], [1.528, 6.809, 4.564], [6.18, 7.95, 0.533], [6.374, 9.472, 5.573], [9.974, 4.907, 9.845], [9.401, 7.366, 1.921], [9.191, 1.723, 0.524], [3.304, 4.04, 6.415], [7.205, 4.651, 0.383], [10.232, 1.646, 3.434], [7.412, 6.739, 8.163], [2.914, 9.708, 4.892], [6.696, 3.996, 6.016], [6.873, 10.019, 8.94], [6.442, 2.072, 3.26], [2.324, 6.069, 9.829], [9.973, 8.165, 9.668], [4.912, 1.205, 6.993], [4.205, 4.971, 1.846], [8.267, 10.081, 3.091], [7.081, 2.356, 9.038], [1.552, 2.831, 8.918]], "O": [[2.959, 2.01, 6.923], [8.68, 3.352, 10.154], [1.218, 1.931, 4.36], [1.123, 7.314, 8.658], [5.978, 6.019, 1.354], [7.055, 10.863, 7.007], [10.157, 9.042, 3.147], [3.615, 6.303, 3.418], [4.669, 8.731, 1.917], [5.149, 9.013, 9.882], [0.091, 4.309, 8.092], [2.144, 10.291, 0.723], [5.469, 3.308, 7.846], [1.992, 8.536, 3.313], [8.35, 0.635, 9.651], [7.325, 3.901, 3.838], [9.253, 0.389, 4.764], [2.909, 4.379, 8.451], [6.053, 2.052, 5.355], [0.312, 7.709, 6.063], [1.495, 5.142, 5.91], [10.067, 3.544, 4.881], [1.165, 10.105, 5.927], [8.329, 8.755, 5.106], [3.454, 0.348, 3.501], [6.241, 10.659, 3.622], [6.622, 5.212, 9.299], [6.098, 7.598, 4.467], [4.902, 0.508, 0.857], [0.209, 1.7, 10.211], [2.722, 9.593, 8.358], [9.876, 3.375, 2.134], [10.45, 9.638, 8.316], [7.787, 5.797, 6.271], [7.793, 8.288, 9.748], [4.474, 10.162, 6.164], [6.423, 2.704, 0.197], [9.449, 6.483, 8.52], [6.224, 8.245, 7.361], [1.011, 4.599, 10.613], [5.419, 0.759, 8.989], [8.945, 5.796, 0.61], [0.768, 5.286, 3.236], [10.858, 8.06, 0.615], [10.727, 0.585, 1.687], [2.886, 6.454, 0.92], [4.642, 2.839, 2.347], [8.148, 1.226, 2.311], [4.205, 6.508, 8.981], [1.954, 2.592, 1.792], [2.95, 1.691, 10.231], [8.953, 6.233, 3.616], [4.953, 5.214, 5.978], [3.318, 7.704, 5.794], [0.168, 1.737, 7.493], [8.116, 2.798, 7.149], [3.024, 3.69, 4.324], [4.201, 4.135, 10.778], [7.737, 8.634, 1.711]], "Zn": [[0.657, 9.534, 1.782], [8.076, 1.223, 6.001], [0.809, 4.238, 1.594], [9.958, 3.274, 6.858], [0.226, 6.103, 7.276], [1.385, 1.138, 6.168], [10.259, 9.299, 5.152], [10.136, 0.601, 8.75]]}}, "run_times": ["melt and quench on the learned potential PET-MAD-S 1.6 (with VASP's single points, to correct its pressure), 6 runs (96 to 101 atoms): 3,752 to 6,422 s each on 16 vCPUs (AMD EPYC).", "r²SCAN+rVV10 relaxation in VASP, 6 runs (96 to 101 atoms): 3,044 to 8,269 s each on 16 vCPUs (AMD EPYC, Intel Xeon).", "r²SCAN response to a field in VASP, 4 runs (96 to 101 atoms): 2,770 to 4,778 s each on 16 vCPUs (AMD EPYC).", "r²SCAN+rVV10 force constants in VASP, 4 runs (96 to 101 atoms): 1,711 to 2,387 s each on 16 vCPUs (AMD EPYC, Intel Xeon).", "r²SCAN+rVV10 elastic constants in VASP, 6 runs (96 to 101 atoms): 3,073 to 5,796 s each on 16 vCPUs (AMD EPYC, Intel Xeon).", "HSE06 levels in VASP, 4 runs (96 to 101 atoms): 224 to 494 s each on 16 vCPUs (AMD EPYC, Intel Xeon).", "r²SCAN optical spectrum in VASP, 4 runs (96 to 101 atoms): 1,130 to 2,651 s each on 16 vCPUs (AMD EPYC, Intel Xeon)."]}